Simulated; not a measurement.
{"formula": "C28H46Mn", "space_group": "P-1", "property": "relaxed structure and formation energy", "method": {"name": "r²SCAN+rVV10", "program": "dft", "known_error": "On molecular and organic crystals with hydrogen in our tests, none with a Hubbard U, it put 14 formation energies 0.1 eV per atom below their measured enthalpies, and made volumes 5% too small, on average. Its competing phases and elements may have used any of our builds. Put on one zero, their energies agreed within 0.13 meV per atom in nine of ten, but about one magnetic run in fifty ended in another state."}, "notes": ["The hull is built from a list of measured and predicted phases of these elements, in the same method. Most of those were relaxed by a learned potential and then loosely by DFT, which in a few left the potential's cell as it was.", "In our tests the cohesive energies of 22 transition metals missed by 0.4 eV per atom on average, and a compound carries its elements' errors in proportion.", "The formation energy leaves out zero-point energy, which matters with so much hydrogen.", "The cohesive energy is relative to free atoms, and not to free molecules.", "An organic compound can lie far above the hull and still keep, since its bonds change only over high barriers.", "The groups are judged by their atoms' distances, and leave out bonds to metals.", "A label such as C1 counts that element's sites, in the structure's order.", "Our list of phases has no other structure of this formula, so none was compared.", "Without a U, the gap in r²SCAN+rVV10 of a compound with moments on an open d shell can be several times too narrow.", "r²SCAN+rVV10 can choose the wrong magnetic order, or give one to a crystal that really has none."], "caution": "Some of these results are doubtful; see the notes after them.", "values": {"formation_energy_eV_per_atom": -0.123, "energy_above_hull_meV_per_atom": 77, "cohesive_energy_eV_per_atom": 4.48, "band_gap_eV": 1.15, "gap_is_direct": false, "least_direct_gap_eV": 1.16, "density_g_per_cm3": 1.23, "volume_Å3_per_atom": 7.85, "magnetic_order": "ferromagnetic", "kind_of_order_is_decided_in_this_method": false, "net_moment_μB_per_formula_unit": 1.0, "covalent_groups_of_non_metals_per_formula_unit": {"C14H23": 2}, "dimensions_of_bonding": 0, "is_polar": false, "nearest_neighbours_Å": {"C–H": 1.08, "C–C": 1.42, "Mn–C": 2.08}, "neighbours": {"Mn": "10 C at 2.08 to 2.16 Å", "C1, C6 and C12": "1 H at 1.10 Å and 3 C at 1.50 to 1.53 Å", "C2, C7, C8, C11, C13 and C14": "3 H at 1.09 Å and 1 C at 1.52 to 1.53 Å", "C3, C5 and C9": "3 C at 1.42 to 1.51 Å and 1 Mn at 2.08 to 2.16 Å", "C4 and C10": "1 H at 1.08 Å, 2 C at 1.42 to 1.43 Å (C–C–C 109°) and 1 Mn at 2.11 to 2.13 Å", "H1, H2, H3, H4, H5, H6, H7, H8, H9, H10, H11, H12, H13, H14, H15, H16, H17, H18, H19, H20, H21, H22 and H23": "1 C at 1.08 to 1.10 Å"}, "lowest_mixture_of_other_formulas": [{"formula": "CH4", "space_group": "I-43m", "share_of_atoms": 0.767, "formation_energy_eV_per_atom": -0.258, "structure_is_from": "the Materials Project"}, {"formula": "C", "share_of_atoms": 0.213}, {"formula": "Mn2C", "space_group": "Pnnm", "share_of_atoms": 0.02, "formation_energy_eV_per_atom": -0.103, "structure_is_by_analogy": true}], "energy_above_that_mixture_meV_per_atom": 77}, "structure": {"cell": {"a": 8.437, "b": 8.853, "c": 9.04, "alpha": 82.88, "beta": 81.49, "gamma": 62.08}, "sites": [["Mn", "1a", 0, 0, 0], ["C", "2i", 0.0473, 0.2043, 0.2548], ["C", "2i", 0.0541, 0.6183, 0.6816], ["C", "2i", 0.0657, 0.8171, 0.8471], ["C", "2i", 0.1069, 0.7325, -0.0075], ["C", "2i", 0.1753, 0.9041, 0.8075], ["C", "2i", 0.1917, -0.0023, 0.66], ["C", "2i", 0.2321, 0.1778, 0.1797], ["C", "2i", 0.2559, 0.1297, 0.6744], ["C", "2i", 0.2402, 0.7643, 0.0422], ["C", "2i", 0.2811, 0.8701, 0.9284], ["C", "2i", 0.2799, 0.5643, 0.2726], ["C", "2i", 0.3138, 0.7101, 0.1927], ["C", "2i", 0.3216, 0.8695, 0.5456], ["C", "2i", 0.5146, 0.6602, 0.1796], ["H", "2i", 0.0213, 0.3957, 0.3998], ["H", "2i", 0.049, 0.6539, 0.0534], ["H", "2i", 0.0682, 0.1084, 0.349], ["H", "2i", 0.0582, 0.0652, 0.6183], ["H", "2i", 0.0738, 0.5187, 0.772], ["H", "2i", 0.1729, 0.2162, 0.7621], ["H", "2i", 0.187, 0.5947, 0.6271], ["H", "2i", 0.2188, 0.2676, 0.0819], ["H", "2i", 0.1362, 0.6009, 0.2954], ["H", "2i", 0.2522, 0.2057, 0.5687], ["H", "2i", 0.2428, 0.8207, 0.2622], ["H", "2i", 0.3058, 0.2002, 0.2573], ["H", "2i", 0.3127, 0.0482, 0.1426], ["H", "2i", 0.2731, 0.7802, 0.5246], ["H", "2i", 0.3952, 0.0667, 0.7022], ["H", "2i", 0.3401, 0.9351, 0.4389], ["H", "2i", 0.3755, 0.9194, 0.9328], ["H", "2i", 0.3381, 0.5254, 0.3795], ["H", "2i", 0.3433, 0.4529, 0.2045], ["H", "2i", 0.4535, 0.7947, 0.5878], ["H", "2i", 0.4397, 0.3649, 0.709], ["H", "2i", 0.4557, 0.2387, 0.878], ["H", "2i", 0.4062, 0.4559, 0.8815]], "relaxed_in": "r²SCAN+rVV10", "before_relaxation": {"source": "a measured one from the Crystallography Open Database", "space_group": "P-1", "cell": {"a": 8.828, "b": 9.116, "c": 9.358, "alpha": 76.34, "beta": 79.39, "gamma": 62.29}, "sites": [["Mn", "1a", 0, 0, 0], ["C", "2i", 0.0415, 0.1996, 0.2304], ["C", "2i", 0.06, 0.6415, 0.7018], ["C", "2i", 0.0692, 0.8202, 0.8613], ["C", "2i", 0.1062, 0.7367, 0.0086], ["C", "2i", 0.1701, 0.9104, 0.8134], ["C", "2i", 0.1883, 0.0069, 0.6615], ["C", "2i", 0.203, 0.2059, 0.1441], ["C", "2i", 0.2283, 0.1509, 0.6635], ["C", "2i", 0.2284, 0.7716, 0.0538], ["C", "2i", 0.2663, 0.8797, 0.933], ["C", "2i", 0.282, 0.5575, 0.2855], ["C", "2i", 0.3076, 0.7048, 0.1994], ["C", "2i", 0.3275, 0.8877, 0.5636], ["C", "2i", 0.4881, 0.676, 0.1832], ["H", "2i", 0.004, 0.377, 0.354], ["H", "2i", 0.06, 0.666, 0.066], ["H", "2i", 0.072, 0.109, 0.308], ["H", "2i", 0.078, 0.055, 0.622], ["H", "2i", 0.103, 0.528, 0.796], ["H", "2i", 0.15, 0.233, 0.724], ["H", "2i", 0.154, 0.644, 0.647], ["H", "2i", 0.167, 0.319, 0.063], ["H", "2i", 0.18, 0.55, 0.296], ["H", "2i", 0.229, 0.222, 0.563], ["H", "2i", 0.258, 0.793, 0.259], ["H", "2i", 0.27, 0.217, 0.211], ["H", "2i", 0.272, 0.101, 0.124], ["H", "2i", 0.324, 0.776, 0.556], ["H", "2i", 0.326, 0.114, 0.709], ["H", "2i", 0.335, 0.957, 0.467], ["H", "2i", 0.338, 0.929, 0.927], ["H", "2i", 0.346, 0.508, 0.376], ["H", "2i", 0.394, 0.483, 0.21], ["H", "2i", 0.444, 0.832, 0.603], ["H", "2i", 0.464, 0.36, 0.732], ["H", "2i", 0.469, 0.273, 0.877], ["H", "2i", 0.473, 0.446, 0.871]]}}, "measured": ["The calculation began from the structure of COD 4078407 (Hays et al., Organometallics, 1998, doi:10.1021/om980596n)."], "notes_on_the_results": {"notes": ["DFT reaches this structure both by itself and after a learned potential has taken the relaxation's first steps. No distortion of lower symmetry was looked for, except any that an order of spins or orbitals brings, so the crystal may be unstable against one.", "The crystal's relaxation moved far from the starting structure.", "Its volume ends 9% smaller than in the measured structure from which it began. The calculation leaves out thermal and zero-point expansion.", "The strongest bonds, judged by their lengths, form separate MnC₂₈H₄₆ groups, and the shortest contact between those is H–H at 2.29 Å. Between atoms other than H it is C–C at 3.62 Å.", "The formation energy is relative to antiferromagnetic δ-Mn (lower in r²SCAN+rVV10 than its usual form), graphite and H₂ molecules.", "The magnetic order is undecided, since the lowest states are too close to rank with confidence. The spins lie 8.4 Å or more apart and hardly couple, so they would be paramagnetic at all but the lowest temperatures.", "The band gap is indirect, from the zone-boundary point k = (0.5, 0.5, 0.5) to the zone-boundary point k = (0, 0.5, 0). Both edges of the gap belong to the minority spin. The least direct gap within one spin lies at the zone-boundary point k = (0.5, 0.5, 0). Here k is in the reciprocal axes of the conventional cell."]}, "run_times": {"relaxation_and_ground_state": ["The learned potential PET-OMat, first guess at the structure, which DFT may not use (75 atoms): 60 s on 4 vCPUs (AMD EPYC).", "r²SCAN+rVV10 single point, 48 runs: from 5 s (75 atoms, 18 k-points, light settings) to 80 s (75 atoms, 60 k-points, spin-polarised, light settings) on 16 vCPUs, summing to 17 min.", "r²SCAN+rVV10 relaxation, 18 runs (spin-polarised): from 14 s (150 atoms, 8 k-points, 2 steps) to 2.6 min (75 atoms, 36 k-points, 12 steps) on 16 vCPUs, summing to 19 min.", "r²SCAN+rVV10 single point with band energies, 2 runs (75 atoms, 80 k-points, spin-polarised): 56 s (bands at 108 k-points) and 59 s (bands at 97 k-points) on 16 vCPUs (AMD EPYC).", "Together these used 10 vCPU-hours."]}}